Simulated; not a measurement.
{"series": "Ir adatoms on bare faces of compounds and semiconductors", "what_changes": "the substrate", "about": "These values are gathered from the members' own records, and the series may have further members that aren't given here. A pair of members is compared in the methods that have both. The methods disagree on it if two put it in opposite orders, each by more than any stated margin, and it's otherwise too close to tell if one is within that margin. Signs are counted likewise. A percentage is null where the mean size is within the margin. Agreement between methods doesn't show that they're right.", "quantities": [{"quantity": "barrier for hopping, in the easiest direction, in eV", "methods_and_checks": ["Plane-wave PAW in the DFT code. Sites and paths were searched on a learned potential that was corrected to each member's first method, and were converged in every semilocal one, while any hybrid's values are single points. A barrier for hopping is the highest saddle on the lowest route that was found from the adatom's lowest site to a copy of it, less that site's energy. On flat faces, mostly of metals, r²SCAN+rVV10's barriers have a median error of 26% against 87 measurements, which misses our mark of 20%. Only 9 of them weren't on metals."], "members": [{"member": "bare AlN(10-10)", "note": "Its own record lists a doubt.", "r²SCAN+rVV10": 0.349, "rev-vdW-DF2": 0.391, "PBEsol": 0.559, "HSE06": 0.254}, {"member": "bare CoSi₂(111), ending in a Si–Co–Si trilayer", "r²SCAN+rVV10": 2.39, "rev-vdW-DF2": 2.182, "RPBE": 2.088}, {"member": "bare GaN(10-10)", "note": "Its own record lists a doubt.", "r²SCAN+rVV10": 0.876, "rev-vdW-DF2": 0.842, "PBEsol": 0.844, "HSE06": 0.793}, {"member": "bare MgO(100)", "note": "Its own record lists a doubt.", "r²SCAN+rVV10": 0.57, "rev-vdW-DF2": 0.81, "PBEsol": 0.661, "HSE06": 0.649}, {"member": "bare NiAl(110)", "r²SCAN+rVV10": 0.709, "rev-vdW-DF2": 0.662, "RPBE": 0.609}, {"member": "bare NiSi(010), in the setting Pnma, whose b is the shortest axis", "note": "Its own record lists a doubt, and the adatom is only metastable on the surface. A rearranged structure has an adsorption energy of -8.39 eV in r²SCAN+rVV10.", "r²SCAN+rVV10": 1.832, "rev-vdW-DF2": 1.615, "RPBE": 1.602}, {"member": "bare RuAl(110)", "note": "Its own record lists a doubt.", "rev-vdW-DF2": 0.671, "r²SCAN+rVV10": 0.665, "RPBE": 0.632}, {"member": "bare TaC(100)", "r²SCAN+rVV10": 0.565, "rev-vdW-DF2": 0.569, "RPBE": 0.601}, {"member": "bare TiC(100)", "r²SCAN+rVV10": 0.364, "rev-vdW-DF2": 0.276, "RPBE": 0.312}, {"member": "bare TiN(100)", "note": "Its own record lists a doubt.", "r²SCAN+rVV10": 0.582, "rev-vdW-DF2": 0.58, "RPBE": 0.441}, {"member": "bare TiN(111), ending in Ti", "note": "Its own record lists a doubt.", "rev-vdW-DF2": 0.311, "r²SCAN+rVV10": 0.346, "RPBE": 0.3}, {"member": "bare WC(0001), ending in W", "note": "Its own record lists a doubt.", "r²SCAN+rVV10": 0.805, "rev-vdW-DF2": 0.817, "RPBE": 0.779}, {"member": "bare ZrN(100)", "note": "Its own record lists a doubt.", "r²SCAN+rVV10": 0.817, "rev-vdW-DF2": 0.725, "RPBE": 0.606}, {"member": "bare tetragonal W₂N(001), of the β-Mo₂N type", "note": "Its own record lists a doubt, and the adatom is only metastable on the surface. A rearranged structure has an adsorption energy of -7.49 eV in rev-vdW-DF2.", "rev-vdW-DF2": 1.519, "r²SCAN+rVV10": 1.462, "RPBE": 1.519}, {"member": "bare α-Al₂O₃(0001)", "note": "Its own record lists a doubt.", "r²SCAN+rVV10": 0.345, "rev-vdW-DF2": 0.626, "PBEsol": 0.687, "HSE06": 0.367}, {"member": "bare α-quartz SiO₂(0001), closed by siloxane bridges", "note": "Its own record lists a doubt.", "r²SCAN+rVV10": 1.156, "rev-vdW-DF2": 1.114, "PBEsol": 1.481, "HSE06": 0.884}, {"member": "bare β-Mo₂N(001)", "note": "Its own record lists a doubt, and the adatom is only metastable on the surface.", "rev-vdW-DF2": 1.415, "r²SCAN+rVV10": 1.389, "RPBE": 1.446}, {"member": "bare β-Si₃N₄(0001)", "r²SCAN+rVV10": 2.687, "rev-vdW-DF2": 2.622, "PBEsol": 2.929, "HSE06": 2.516}], "agreement": {"margin": 0.02, "all methods": {"on_each_member's_sign": {"agree": 18, "disagree": 0}, "on_each_pair's_order": {"agree": 131, "disagree": 8, "too_close_to_tell": 14}}, "rev-vdW-DF2 against r²SCAN+rVV10": {"on_each_member's_sign": {"agree": 18, "disagree": 0}, "on_each_pair's_order": {"agree": 136, "disagree": 5, "too_close_to_tell": 12}, "mean_difference": -0.009, "mean_absolute_difference_as_percent_of_the_mean_size": 8.4, "mean_absolute_difference_in_changes_between_members_as_percent_of_their_mean_size": 17.5}, "RPBE against r²SCAN+rVV10": {"on_each_member's_sign": {"agree": 12, "disagree": 0}, "on_each_pair's_order": {"agree": 58, "disagree": 2, "too_close_to_tell": 6}, "mean_difference": -0.0826, "mean_absolute_difference_as_percent_of_the_mean_size": 10.8, "mean_absolute_difference_in_changes_between_members_as_percent_of_their_mean_size": 19.4}, "PBEsol against r²SCAN+rVV10": {"on_each_member's_sign": {"agree": 6, "disagree": 0}, "on_each_pair's_order": {"agree": 13, "disagree": 1, "too_close_to_tell": 1}, "mean_difference": 0.196, "mean_absolute_difference_as_percent_of_the_mean_size": 20.8, "mean_absolute_difference_in_changes_between_members_as_percent_of_their_mean_size": 18.0}, "HSE06 against r²SCAN+rVV10": {"on_each_member's_sign": {"agree": 6, "disagree": 0}, "on_each_pair's_order": {"agree": 14, "disagree": 0, "too_close_to_tell": 1}, "mean_difference": -0.0867, "mean_absolute_difference_as_percent_of_the_mean_size": 12.1, "mean_absolute_difference_in_changes_between_members_as_percent_of_their_mean_size": 16.2}}}, {"quantity": "barrier for hopping, in any other direction, in eV", "methods_and_checks": ["Plane-wave PAW in the DFT code. Sites and paths were searched on a learned potential that was corrected to each member's first method, and were converged in every semilocal one, while any hybrid's values are single points. A barrier for hopping is the highest saddle on the lowest route that was found from the adatom's lowest site to a copy of it, less that site's energy. On flat faces, mostly of metals, r²SCAN+rVV10's barriers have a median error of 26% against 87 measurements, which misses our mark of 20%. Only 9 of them weren't on metals."], "members": [{"member": "bare AlN(10-10)", "note": "Its own record lists a doubt.", "r²SCAN+rVV10": 1.406, "rev-vdW-DF2": 1.568, "PBEsol": 1.846, "HSE06": 1.582}, {"member": "bare GaN(10-10)", "note": "Its own record lists a doubt.", "r²SCAN+rVV10": 1.504, "rev-vdW-DF2": 1.726, "PBEsol": 1.777, "HSE06": 1.669}, {"member": "bare NiSi(010), in the setting Pnma, whose b is the shortest axis", "note": "Its own record lists a doubt, and the adatom is only metastable on the surface. A rearranged structure has an adsorption energy of -8.39 eV in r²SCAN+rVV10.", "r²SCAN+rVV10": 3.136, "rev-vdW-DF2": 2.832, "RPBE": 2.886}, {"member": "bare tetragonal W₂N(001), of the β-Mo₂N type", "note": "Its own record lists a doubt, and the adatom is only metastable on the surface. A rearranged structure has an adsorption energy of -7.49 eV in rev-vdW-DF2.", "rev-vdW-DF2": 1.565, "r²SCAN+rVV10": 1.462, "RPBE": 1.632}, {"member": "bare β-Mo₂N(001)", "note": "Its own record lists a doubt, and the adatom is only metastable on the surface.", "rev-vdW-DF2": 1.436, "r²SCAN+rVV10": 1.389, "RPBE": 1.451}], "agreement": {"margin": 0.02, "all methods": {"on_each_member's_sign": {"agree": 5, "disagree": 0}, "on_each_pair's_order": {"agree": 7, "disagree": 1, "too_close_to_tell": 2}}, "rev-vdW-DF2 against r²SCAN+rVV10": {"on_each_member's_sign": {"agree": 5, "disagree": 0}, "on_each_pair's_order": {"agree": 8, "disagree": 0, "too_close_to_tell": 2}, "mean_difference": 0.046, "mean_absolute_difference_as_percent_of_the_mean_size": 9.4, "mean_absolute_difference_in_changes_between_members_as_percent_of_their_mean_size": 32.5}, "RPBE against r²SCAN+rVV10": {"on_each_member's_sign": {"agree": 3, "disagree": 0}, "on_each_pair's_order": {"agree": 3, "disagree": 0}, "mean_difference": -0.006, "mean_absolute_difference_as_percent_of_the_mean_size": 8.1, "mean_absolute_difference_in_changes_between_members_as_percent_of_their_mean_size": 24.0}, "PBEsol against r²SCAN+rVV10": {"on_each_member's_sign": {"agree": 2, "disagree": 0}, "on_each_pair's_order": {"agree": 0, "disagree": 1}, "mean_difference": 0.357, "mean_absolute_difference_as_percent_of_the_mean_size": 24.5, "mean_absolute_difference_in_changes_between_members_as_percent_of_their_mean_size": 170.4}, "HSE06 against r²SCAN+rVV10": {"on_each_member's_sign": {"agree": 2, "disagree": 0}, "on_each_pair's_order": {"agree": 1, "disagree": 0}, "mean_difference": 0.171, "mean_absolute_difference_as_percent_of_the_mean_size": 11.7, "mean_absolute_difference_in_changes_between_members_as_percent_of_their_mean_size": 11.2}}}, {"quantity": "adsorption energy, in eV", "methods_and_checks": ["Plane-wave PAW in the DFT code. Sites and paths were searched on a learned potential that was corrected to each member's first method, and were converged in every semilocal one, while any hybrid's values are single points. An adsorption energy is from the clean slab and the free atom, and is negative where the atom binds. Against 26 measured adsorption energies of metal atoms, nearly all on metals, r²SCAN+rVV10's median error is 26% (0.53 eV; always guessing the measured median gives 15%), and it binds too strongly in 21. That misses our mark of 10%."], "members": [{"member": "bare AlN(10-10)", "note": "Its own record lists a doubt.", "r²SCAN+rVV10": -3.841, "rev-vdW-DF2": -4.045, "PBEsol": -4.518, "HSE06+D3(BJ)": -3.74}, {"member": "bare C54-TiSi₂(001)", "note": "Its own record lists a doubt, and the adatom is only metastable on the surface. A rearranged structure has an adsorption energy of -9.50 eV in r²SCAN+rVV10.", "r²SCAN+rVV10": -7.614, "rev-vdW-DF2": -7.789, "RPBE": -6.795}, {"member": "bare CoSi₂(111), ending in a Si–Co–Si trilayer", "r²SCAN+rVV10": -7.972, "rev-vdW-DF2": -7.922, "RPBE": -6.939}, {"member": "bare GaN(10-10)", "note": "Its own record lists a doubt.", "r²SCAN+rVV10": -3.779, "rev-vdW-DF2": -3.96, "PBEsol": -4.204, "HSE06+D3(BJ)": -3.557}, {"member": "bare Ge(100), with buckled dimers (p(2×2))", "note": "Its own record lists a doubt, and the adatom is only metastable on the surface. A rearranged structure has an adsorption energy of -6.84 eV in r²SCAN+rVV10.", "r²SCAN+rVV10": -5.711, "rev-vdW-DF2": -6.073, "PBEsol": -6.509, "HSE06+D3(BJ)": -5.222}, {"member": "bare InAs(110)", "note": "Its own record lists a doubt, and the adatom is only metastable on the surface. A rearranged structure has an adsorption energy of -5.70 eV in r²SCAN+rVV10.", "r²SCAN+rVV10": -4.914, "rev-vdW-DF2": -5.284, "PBEsol": -5.989, "HSE06+D3(BJ)": -4.641}, {"member": "bare InP(110)", "note": "Its own record lists a doubt, and the adatom is only metastable on the surface. A rearranged structure has an adsorption energy of -6.34 eV in r²SCAN+rVV10.", "r²SCAN+rVV10": -5.162, "rev-vdW-DF2": -5.483, "PBEsol": -6.233, "HSE06+D3(BJ)": -4.846}, {"member": "bare MgO(100)", "note": "Its own record lists a doubt.", "r²SCAN+rVV10": -2.081, "rev-vdW-DF2": -2.182, "PBEsol": -2.415, "HSE06+D3(BJ)": -2.062}, {"member": "bare NiAl(110)", "r²SCAN+rVV10": -5.698, "rev-vdW-DF2": -5.95, "RPBE": -4.952}, {"member": "bare NiSi(010), in the setting Pnma, whose b is the shortest axis", "note": "Its own record lists a doubt, and the adatom is only metastable on the surface. A rearranged structure has an adsorption energy of -8.39 eV in r²SCAN+rVV10.", "r²SCAN+rVV10": -8.2, "rev-vdW-DF2": -8.197, "RPBE": -7.175}, {"member": "bare RuAl(110)", "note": "Its own record lists a doubt.", "rev-vdW-DF2": -6.353, "r²SCAN+rVV10": -6.061, "RPBE": -5.345}, {"member": "bare RuO₂(110)", "note": "Its own record lists a doubt, and the adatom is only metastable on the surface. A rearranged structure has an adsorption energy of -5.64 eV in rev-vdW-DF2.", "rev-vdW-DF2": -5.253, "r²SCAN+rVV10": -4.404}, {"member": "bare Si(100), with buckled dimers (p(2×2))", "note": "Its own record lists a doubt, and the adatom is only metastable on the surface. A rearranged structure has an adsorption energy of -7.41 eV in r²SCAN+rVV10.", "r²SCAN+rVV10": -6.2, "rev-vdW-DF2": -6.365, "PBEsol": -7.164, "HSE06+D3(BJ)": -5.714}, {"member": "bare TaC(100)", "r²SCAN+rVV10": -5.673, "rev-vdW-DF2": -6.026, "RPBE": -5.004}, {"member": "bare TiC(100)", "r²SCAN+rVV10": -5.036, "rev-vdW-DF2": -5.41, "RPBE": -4.374}, {"member": "bare TiN(100)", "note": "Its own record lists a doubt.", "r²SCAN+rVV10": -4.665, "rev-vdW-DF2": -4.976, "RPBE": -3.895}, {"member": "bare TiN(111), ending in Ti", "note": "Its own record lists a doubt.", "rev-vdW-DF2": -8.297, "r²SCAN+rVV10": -7.864, "RPBE": -7.228}, {"member": "bare WC(0001), ending in W", "note": "Its own record lists a doubt.", "r²SCAN+rVV10": -7.338, "rev-vdW-DF2": -7.664, "RPBE": -6.596}, {"member": "bare ZrN(100)", "note": "Its own record lists a doubt.", "r²SCAN+rVV10": -5.708, "rev-vdW-DF2": -5.809, "RPBE": -4.83}, {"member": "bare anatase TiO₂(101)", "note": "Its own record lists a doubt.", "r²SCAN+rVV10": -3.328, "rev-vdW-DF2": -3.591, "PBEsol": -4.473, "HSE06+D3(BJ)": -2.897}, {"member": "bare monoclinic HfO₂(-111)", "note": "Its own record lists a doubt, and the adatom is only metastable on the surface. A rearranged structure has an adsorption energy of -4.14 eV in r²SCAN+rVV10.", "r²SCAN+rVV10": -2.991, "rev-vdW-DF2": -3.122, "HSE06+D3(BJ)": -2.64}, {"member": "bare monoclinic ZrO₂(-111)", "note": "Its own record lists a doubt, and the adatom is only metastable on the surface. A rearranged structure has an adsorption energy of -4.14 eV in r²SCAN+rVV10.", "r²SCAN+rVV10": -3.112, "rev-vdW-DF2": -3.3, "PBEsol": -3.796, "HSE06+D3(BJ)": -2.829}, {"member": "bare rutile TiO₂(110)", "note": "Its own record lists a doubt, and the adatom is only metastable on the surface. A rearranged structure has an adsorption energy of -3.02 eV in r²SCAN+rVV10.", "r²SCAN+rVV10": -2.76, "rev-vdW-DF2": -3.13, "PBEsol": -3.628, "HSE06+D3(BJ)": -2.398}, {"member": "bare tetragonal W₂N(001), of the β-Mo₂N type", "note": "Its own record lists a doubt, and the adatom is only metastable on the surface. A rearranged structure has an adsorption energy of -7.49 eV in rev-vdW-DF2.", "rev-vdW-DF2": -7.263, "r²SCAN+rVV10": -7.005, "RPBE": -6.211}, {"member": "bare wurtzite ZnO(10-10)", "note": "Its own record lists a doubt, and the adatom is only metastable on the surface. A rearranged structure has an adsorption energy of -3.39 eV in r²SCAN+rVV10.", "r²SCAN+rVV10": -2.972, "rev-vdW-DF2": -3.356, "PBEsol": -3.808, "HSE06+D3(BJ)": -2.626}, {"member": "bare α-Al₂O₃(0001)", "note": "Its own record lists a doubt.", "r²SCAN+rVV10": -2.207, "rev-vdW-DF2": -2.342, "PBEsol": -2.521, "HSE06+D3(BJ)": -2.039}, {"member": "bare α-quartz SiO₂(0001), closed by siloxane bridges", "note": "Its own record lists a doubt.", "r²SCAN+rVV10": -0.986, "rev-vdW-DF2": -1.141, "PBEsol": -1.843, "HSE06+D3(BJ)": -0.76}, {"member": "bare β-Mo₂N(001)", "note": "Its own record lists a doubt, and the adatom is only metastable on the surface.", "rev-vdW-DF2": -6.768, "r²SCAN+rVV10": -6.415, "RPBE": -5.665}, {"member": "bare β-Si₃N₄(0001)", "r²SCAN+rVV10": -6.008, "rev-vdW-DF2": -6.217, "PBEsol": -6.865, "HSE06+D3(BJ)": -5.781}], "agreement": {"margin": 0.02, "all methods": {"on_each_member's_sign": {"agree": 29, "disagree": 0}, "on_each_pair's_order": {"agree": 391, "disagree": 9, "too_close_to_tell": 6}}, "rev-vdW-DF2 against r²SCAN+rVV10": {"on_each_member's_sign": {"agree": 29, "disagree": 0}, "on_each_pair's_order": {"agree": 394, "disagree": 6, "too_close_to_tell": 6}, "mean_difference": -0.261, "mean_absolute_difference_as_percent_of_the_mean_size": 5.3, "mean_absolute_difference_in_changes_between_members_as_percent_of_their_mean_size": 7.6}, "HSE06+D3(BJ) against r²SCAN+rVV10": {"on_each_member's_sign": {"agree": 15, "disagree": 0}, "on_each_pair's_order": {"agree": 102, "disagree": 2, "too_close_to_tell": 1}, "mean_difference": 0.287, "mean_absolute_difference_as_percent_of_the_mean_size": 7.7, "mean_absolute_difference_in_changes_between_members_as_percent_of_their_mean_size": 8.5}, "PBEsol against r²SCAN+rVV10": {"on_each_member's_sign": {"agree": 14, "disagree": 0}, "on_each_pair's_order": {"agree": 89, "disagree": 1, "too_close_to_tell": 1}, "mean_difference": -0.779, "mean_absolute_difference_as_percent_of_the_mean_size": 20.6, "mean_absolute_difference_in_changes_between_members_as_percent_of_their_mean_size": 16.2}, "RPBE against r²SCAN+rVV10": {"on_each_member's_sign": {"agree": 13, "disagree": 0}, "on_each_pair's_order": {"agree": 73, "disagree": 4, "too_close_to_tell": 1}, "mean_difference": 0.788, "mean_absolute_difference_as_percent_of_the_mean_size": 12.0, "mean_absolute_difference_in_changes_between_members_as_percent_of_their_mean_size": 10.0}}}]}